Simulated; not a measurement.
{"formula": "KTlCu2Br4", "space_group": "I222", "property": "effective masses", "method": {"name": "r²SCAN+rVV10 without spin–orbit coupling or phonons, as the bare bands' conductivity masses, averaged over each edge's carriers at 300 K", "program": "The DFT code and BoltzTraP2 26.3.1", "known_error": "Without spin–orbit coupling, masses in compounds of Tl, Pb, Bi, Po or At can be far off, and in our tests on two lead chalcogenides were about four times the measured ones or more."}, "notes": ["A carrier's mass is the harmonic mean over directions.", "The distance to the next band is the least at one k-point, among the states within 0.1 eV of the edge.", "Spin–orbit coupling on its heavy atoms can change the masses markedly.", "Coordinates of k are in the reciprocal axes of the conventional cell.", "The remaining notes are on the crystal's structure and ground state.", "r²SCAN binds monovalent Cu in halides too weakly against divalent Cu and the metal, by 0.3 to 0.5 eV for each Cu atom in our tests against measurement. So it makes the real CuCl, CuBr and CuI unstable, and halides with less Cu too stable.", "r²SCAN+rVV10 puts Cu's and Ag's filled d levels too high, so such a compound's gap is typically 1 to 2 eV too narrow, and can close.", "With spin–orbit coupling a gap in r²SCAN+rVV10 is usually too narrow, so it needn't be nearer the real one than the gap without."], "structure": {"cell": {"a": 7.757, "b": 7.747, "c": 7.721}, "sites": [["K", "2a", 0, 0, 0], ["Tl", "2c", 0, 0, 0.5], ["Cu", "4j", 0, 0.5, 0.3314], ["Br", "8k", 0.2046, 0.2996, 0.723]], "relaxed_in": "r²SCAN+rVV10", "starting_structure": "a calculated one from the Alexandria database"}, "values": {"electron_mass_mₑ": 2.7, "electron_masses_by_direction_mₑ": {"along c": 2.3, "along b": 2.5, "along a": 3.4}, "electron_density_of_states_mass_mₑ": 4.4, "effective_density_of_conduction_states_at_300_K_per_cm3": 2.3e+20, "conduction_bottom_at": "near k = (0.11, 0, 0)", "distance_to_the_next_conduction_band_eV": 1.12, "hole_mass_mₑ": 2.1, "hole_masses_by_direction_mₑ": {"along b": 1.7, "along a": 1.7, "along c": 3.4}, "hole_density_of_states_mass_mₑ": 2.2, "effective_density_of_valence_states_at_300_K_per_cm3": 8e+19, "valence_top_at": "zone-boundary point k = (1, 0, 0)", "distance_to_the_next_valence_band_eV": 0.38}, "ground_state": {"method": "r²SCAN+rVV10", "program": "dft", "energy_above_hull_meV_per_atom": 53, "magnetic_order": "none"}, "run_times": {"this_property": ["r²SCAN+rVV10 single point with band energies, 2 runs (8 atoms, 45 k-points): 11 s (bands at 1 k-point) and 21 s (bands at 46 k-points) on 4 vCPUs (Intel Xeon).", "r²SCAN+rVV10 single point with band energies, 4 runs (8 atoms, 45 k-points): from 11 s (bands at 320 k-points) to 51 s (bands at 261 k-points) on 16 vCPUs, summing to 96 s.", "BoltzTraP2, band interpolation and Boltzmann transport (8 atoms, 3 bands, 538 irreducible k-points): 5 s on 4 vCPUs (Intel Xeon).", "Together these used 28 vCPU-minutes."]}}